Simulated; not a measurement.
{"formula": "NaFe(SO4)F·2H2O", "space_group": "P2_1/m", "property": "orbital make-up of the electronic states", "method": {"name": "r²SCAN+U (U = 2.5 eV on Fe), with Löwdin's projections of the states", "program": "our DFT code", "known_error": "In our tests on eleven compounds of Cr to Ni, VASP's U, which acts on other orbitals than our DFT code's, gave the d states 1 to 9 points more of the valence edge, in one made the lowest empty state another band's, and moved the d states' centre up by up to 0.4 eV and the anion's p down by up to 0.6 in the five where those were compared, while another choice of orbitals often changes a share by 10 to 60% of itself."}, "notes": ["Our DFT code projects the states on free atoms' orbitals, made orthogonal by Löwdin's method, and our own script averages over energy, so counts and shares are approximate.", "A shell's centre is the mean energy of the middle 80% of its filled states, over all its element's atoms, and its marks are the means around their 10% and 90% points. Its count includes its share of the bonds, so a formally empty shell has one too.", "Energies are from the valence-band top, and states are counted down to −12 eV. A shell may have gaps between its marks, so its centre is a mean and needn't be a level. Weight in a distant band can pull a mark far out, and the centre too.", "The U lowers the filled states of the shell that it acts on and raises the empty ones, so these figures depend on its size.", "The shares of the highest filled and the lowest empty state are means over any states that are degenerate with them. Those within 0.3 eV can differ, since a flatter band nearby can outweigh that state.", "The rest of the states lies in shells that aren't named, such as most elements' outer s, or in no orbital, as between the atoms. Most metals' empty p shells aren't projected on, so their neighbours' counts and shares take in part of that weight.", "The remaining notes are on the crystal's structure and ground state.", "In our tests on oxides, the gap in r²SCAN with a U missed measured ones by 0.5 eV on average, and was about as often too wide as too narrow.", "r²SCAN+U can choose the wrong magnetic order, or give one to a crystal that really has none."], "caution": "Some of these results are doubtful; see the notes after them.", "values": {"filled_shells": {"Fe 3d": {"electrons_per_atom": 6.2, "centre_eV": -3.18, "lower_mark_eV": -6.4, "upper_mark_eV": -0.2}, "H 1s": {"electrons_per_atom": 0.4, "centre_eV": -9.11, "lower_mark_eV": -10.4, "upper_mark_eV": -6.2}, "S 3p": {"electrons_per_atom": 1.2, "centre_eV": -7.76, "lower_mark_eV": -8.5, "upper_mark_eV": -5.4}, "O 2p": {"electrons_per_atom": 5.0, "centre_eV": -5.09, "lower_mark_eV": -9.1, "upper_mark_eV": -2.2}, "F 2p": {"electrons_per_atom": 5.8, "centre_eV": -5.37, "lower_mark_eV": -6.9, "upper_mark_eV": -3.5}}, "shares_within_0.3_eV_of_the_valence_band_top_percent": {"Fe 3d": 92, "O 2p": 6, "F 2p": 1, "the rest": 1}, "shares_within_0.3_eV_of_the_conduction_band_bottom_percent": {"Fe 3d": 95, "F 2p": 2, "O 2p": 1, "the rest": 2}, "shares_of_the_highest_filled_state_percent": {"Fe 3d": 91, "O 2p": 6, "F 2p": 1, "the rest": 1}, "shares_of_the_lowest_empty_state_percent": {"Fe 3d": 78, "H 1s": 2, "F 2p": 2, "O 2p": 1, "the rest": 17}}, "structure": {"cell": {"a": 5.739, "b": 7.355, "c": 7.246, "beta": 113.65}, "sites": [["Na", "2e", 0.3718, 0.25, 0.7986], ["Fe", "2a", 0, 0, 0], ["H", "4f", 0.3037, 0.5913, 0.3807], ["H", "4f", 0.4311, 0.0685, 0.3113], ["S", "2e", 0.8442, 0.25, 0.3039], ["O", "2e", 0.1061, 0.25, 0.4527], ["O", "2e", 0.6621, 0.25, 0.4071], ["O", "4f", 0.2143, 0.5859, 0.8274], ["O", "4f", 0.3399, 0.5469, 0.2681], ["F", "2e", 0.1197, 0.25, 0.9704]], "relaxed_in": "r²SCAN+U (U = 2.5 eV on Fe)", "starting_structure": "a calculated one from the Materials Project"}, "ground_state": {"method": "r²SCAN+U", "program": "our DFT code", "energy_above_hull_meV_per_atom": 0, "magnetic_order": "antiferromagnetic"}, "notes_on_the_results": {"notes": ["What a shell has below the lowest energy that is counted, as in the 2s bands of N, O and F, is left out, so its count can be short. That limit may run through a band here, so the marks and centres of H 1s may depend on it.", "The remaining notes are on the crystal's structure and ground state.", "The electrons with a U may settle in several states, and this is the lowest that a search found in this cell."]}, "run_times": {"this_property": ["Our DFT code, r²SCAN+U single point with density of states (28 atoms, 80 k-points, 792-point k-mesh for the density of states, spin-polarised): 3.2 min on 16 vCPUs (AMD EPYC)."]}}